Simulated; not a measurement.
{"formula": "CdPtF6", "space_group": "R-3", "property": "elastic stiffness", "method": {"name": "r²SCAN, from the stresses under strains of about 1% with the atoms relaxed, at 0 K", "program": "dft", "known_error": "In our tests of r²SCAN on semiconductors and insulators without moments, the bulk modulus was typically 6% from the measured one (167 crystals), and the shear modulus 4%, mostly too high (57)."}, "notes": ["The constants are the independent ones, in Voigt's notation, with x along a and y in the plane of a and b.", "The first three moduli are a polycrystal's, as Hill's means of Reuss's and Voigt's bounds, and they give the sound speeds and the Debye temperature. The hydrostatic bulk modulus is a single crystal's, in the limit of zero pressure. The minimum conductivity is Cahill's estimate of what vibrations alone would carry in the same solid fully disordered, at high temperature, and isn't the crystal's.", "An elastically stable crystal can still have unstable vibrations.", "The values leave out spin–orbit coupling.", "The remaining notes are on the crystal's structure and ground state.", "In our tests on compounds of Rh, Ir, Pd, Pt or Au with oxygen or a halogen, the gap in r²SCAN was typically 30 to 50% narrower than HSE06's, which may itself be too wide.", "With spin–orbit coupling a gap in r²SCAN is usually too narrow, so it needn't be nearer the real one than the gap without."], "caution": "Some of these results are doubtful; see the notes after them.", "values": {"bulk_modulus_GPa": 32.7, "shear_modulus_GPa": 16.2, "young_modulus_GPa": 41.7, "poisson_ratio": 0.29, "elastically_stable": true, "elastic_constants_GPa": {"C11": 47.3, "C12": 14.7, "C13": 30.6, "C33": 63.6, "C44": 30.6, "C14": -12.8, "C15": -7.5}, "density_g_per_cm3": 6.34, "hydrostatic_bulk_modulus_GPa": 31.0, "bulk_modulus_bounds_GPa": [31.0, 34.4], "shear_modulus_bounds_GPa": [11.4, 21.0], "universal_anisotropy_index": 4.3, "bulk_over_shear_modulus": 2.02, "young_moduli_along_x_y_z_GPa": [23.4, 23.4, 33.4], "linear_compressibilities_along_x_y_z_per_TPa": [15.9, 15.9, 0.39], "longitudinal_sound_speed_km_per_s": 2.93, "transverse_sound_speed_km_per_s": 1.6, "mean_sound_speed_km_per_s": 1.78, "debye_temperature_K": 221, "minimum_lattice_thermal_conductivity_W_per_m_K": 0.59}, "measured": ["Measured: density 6.28 g/cm³ (LiSbF6 type, powder)."], "structure": {"cell": {"a": 5.105, "c": 14.668}, "sites": [["Cd", "3a", 0, 0, 0], ["Pt", "3b", 0, 0, 0.5], ["F", "18f", -0.0114, 0.3019, 0.578]], "relaxed_in": "r²SCAN", "starting_structure": "a measured one from the Crystallography Open Database"}, "ground_state": {"method": "r²SCAN", "program": "dft", "energy_above_hull_meV_per_atom": 0, "magnetic_order": "none"}, "notes_on_the_results": {"notes": ["The crystal is so anisotropic that its polycrystal's shear modulus, and what follows from that, is only a rough guide."]}, "run_times": {"this_property": ["r²SCAN relaxation in a fixed cell for the elastic constants, 4 runs (8 atoms, 196 k-points, 4 steps): 9 to 12 s each on 16 vCPUs (AMD EPYC), summing to 40 s.", "r²SCAN relaxation in a fixed cell for the elastic constants (8 atoms, 196 k-points, 1 step): 7 s on 4 vCPUs (AMD EPYC).", "Together these used 11 vCPU-minutes."]}}